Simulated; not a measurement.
{"formula": "AgRuH2Cl8", "space_group": "P-1", "property": "electric field gradients and quadrupole couplings", "method": {"name": "r²SCAN+rVV10", "program": "dft", "known_error": "In our tests on 74 crystals, none a known magnet or with a U, 83 quadrupole couplings lay typically 10% from the measured ones, but small ones can be far off, and in four salts with nearly degenerate d orbitals Fe's Mössbauer splittings were mostly 1.6 to 3 times too large."}, "notes": ["The gradients are for atoms at rest. Vzz is the tensor's principal value of largest size. A coupling is the size of eQVzz/h, for the isotope's tabulated quadrupole moment Q (Stone, IAEA, INDC(NDS)-0833, 2021). A site's number counts its element's sites in the structure's order.", "The gradients are those of the magnetic state, whose order, uneven filling of the orbitals or slight distortion can give a site a gradient or an asymmetry that the structure's symmetry forbids. Where it makes a site's atoms differ, the largest is given. An NQR line leaves out the hyperfine field of that order, which would split it.", "Our tests had no ²H.", "The remaining notes are on the crystal's structure and ground state.", "Without a U, the gap in r²SCAN+rVV10 of a compound with moments on an open d shell can be several times too narrow.", "r²SCAN+rVV10 can choose the wrong magnetic order, or give one to a crystal that really has none."], "caution": "The crystal's structure or ground state is in some doubt; see the notes after the results.", "structure": {"cell": {"a": 5.773, "b": 6.067, "c": 7.564, "alpha": 90.17, "beta": 89.15, "gamma": 85.74}, "sites": [["Ag", "1a", 0, 0, 0], ["Ru", "1b", 0, 0, 0.5], ["H", "2i", 0.2606, 0.3242, 0.2006], ["Cl", "2i", 0.231, 0.8161, 0.2851], ["Cl", "2i", 0.2369, 0.8423, 0.7161], ["Cl", "2i", 0.2284, 0.2949, 0.4832], ["Cl", "2i", 0.2738, 0.3193, 0.0262]], "relaxed_in": "r²SCAN+rVV10", "starting_structure": "a calculated one from the Alexandria database"}, "values": {"sites": {"Ag": {"Vzz_1e21_V_per_m2": 4.37, "asymmetry": 0.51}, "Ru": {"Vzz_1e21_V_per_m2": 3.48, "asymmetry": 0.42, "isotope": "101Ru", "quadrupole_coupling_size_MHz": 38.7, "highest_NQR_line_MHz": 11.2}, "H": {"Vzz_1e21_V_per_m2": 1.9, "asymmetry": 0.05, "isotope": "2H", "quadrupole_coupling_size_MHz": 0.131, "highest_NQR_line_MHz": 0.1}, "Cl1": {"Vzz_1e21_V_per_m2": 17.3, "asymmetry": 0.3, "Vzz_axis": "towards a neighbouring Ru", "isotope": "35Cl", "quadrupole_coupling_size_MHz": 34.2, "highest_NQR_line_MHz": 17.3}, "Cl2": {"Vzz_1e21_V_per_m2": 16.3, "asymmetry": 0.52, "Vzz_axis": "towards a neighbouring Ru", "isotope": "35Cl", "quadrupole_coupling_size_MHz": 32.2, "highest_NQR_line_MHz": 16.8}, "Cl3": {"Vzz_1e21_V_per_m2": 16.9, "asymmetry": 0.22, "Vzz_axis": "towards a neighbouring Ru", "isotope": "35Cl", "quadrupole_coupling_size_MHz": 33.4, "highest_NQR_line_MHz": 16.8}, "Cl4": {"Vzz_1e21_V_per_m2": 25.1, "asymmetry": 0.52, "Vzz_axis": "along c (towards a neighbouring H)", "isotope": "35Cl", "quadrupole_coupling_size_MHz": 49.5, "highest_NQR_line_MHz": 25.9}}}, "ground_state": {"method": "r²SCAN+rVV10", "program": "dft", "energy_above_hull_meV_per_atom": 11, "magnetic_order": "antiferromagnetic"}, "notes_on_the_results": {"notes": ["By Löwdin's projections, Cl1's p orbital along the axis of Vzz holds 1.60 electrons, and the two across it 1.88 each on average; Cl3's p orbital along the axis of Vzz holds 1.59 electrons, and the two across it 1.85 each on average; Cl4's p orbital along the axis of Vzz holds 1.43 electrons, and the two across it 1.93 each on average. These counts move charge from anions to cations, so they compare only between sites with like neighbours, and to about 0.03 electron. In our tests such counts followed large changes of a gradient, but not always those of about 10%.", "The remaining notes are on the crystal's structure and ground state.", "The ground state leaves out spin–orbit coupling, which is strong on Ru, and can change or remove the moments, and with them the order and any gap."]}, "run_times": {"this_property": ["r²SCAN+rVV10 single point with electric field gradients (24 atoms, 180 k-points, spin-polarised): 2.2 min on 16 vCPUs (Intel Xeon).", "r²SCAN+rVV10 single point (24 atoms, 180 k-points, spin-polarised): 1.8 min on 16 vCPUs (Intel Xeon).", "Together these used 63 vCPU-minutes."]}}